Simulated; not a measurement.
{"fragment": "Si2Cl6", "formula": "Si2Cl6", "face": "tetragonal MoSi₂(110)", "about": "Part of a network of reactions for the thermal atomic layer deposition of MoSi2 on itself. The slab was cut from the crystal at rev-vdW-DF2's lattice (a = 3.215, c = 7.867 Å), and is 6.8 Å thick, with its lowest 50% of atoms held and Mo and Si outermost. In rev-vdW-DF2 its surface energy is 8% above that of the lowest face that was tried, (112), at chemical potentials midway between those of the film's equilibria with its two neighbouring solids. In rev-vdW-DF2's tests of this slab with Cl, CO and an adatom, a finer k-mesh than the energies' moved an energy of adsorption by up to 0.005 eV (0.2%), a wider cell (where the site was the same) by 0.007 eV (0.3%), and more held layers by 0.04 eV (2.1%), where the percentages are of those energies' mean size. The film is taken to be this form of the crystal, though it may grow in another, or be amorphous.", "method": "Plane-wave PAW DFT. rev-vdW-DF2 made the structures and vibrations, from starts that learned potentials proposed, and r²SCAN+rVV10, optB88-vdW and RPBE are single points on those structures. optB88-vdW is close kin to rev-vdW-DF2, so their agreement shows little, and RPBE has no dispersion, so it binds large fragments too weakly. A star marks what is adsorbed. Each fragment is alone in its cell on a clean face, where a film that grows is crowded and rough. Energies are electronic, with no zero-point energy unless they say so. The slab is Mo28Si56, with its lowest 42 atoms held, in a cell of 1.25 nm² by 25 Å, with a dipole correction. Its k-mesh is 2×2 shifted for structures and 3×3 for energies, which are extrapolated from a Gaussian smearing of 0.2 eV. Each energy had a search for lower electronic states. rev-vdW-DF2's also tested for a magnet, and the other methods have spin only where it found one. Free molecules and solids were relaxed in rev-vdW-DF2 too, in cells and meshes of their own, and each method has one cutoff for them and the slab. Atoms count as bonded within 1.22 times the sum of their covalent radii plus 0.1 Å, and hollows of different stacking aren't told apart. Wavenumbers are with the slab held still, so by the reduced mass the stretch of a bond to one of its atoms is too low, by up to about half where that atom is much the lighter.", "search": "The learned potential PET-MAD relaxed 112 starts, which were made by bringing the free molecule down onto the face, and as that could put its centre on the slab, 72 more that were docked. It then tried 96 changes to the lowest. Another learned potential relaxed 144 more starts. DFT relaxed 5 of the proposed structures.", "known_errors": ["Against 9 binding energies of H, O and small molecules on Ru, Rh and Ir, derived from measurements, the mean absolute error was 0.33 eV (29% of the mean size) in rev-vdW-DF2, 0.49 (43%) in r²SCAN+rVV10, 0.33 (29%) in optB88-vdW and 0.29 (25%) in RPBE. In rev-vdW-DF2, all of them were too strong. RPBE's error is mostly that of NH₃ and two alkanes, which it binds too weakly or not at all. In rev-vdW-DF2, 7 differences between them of over 0.2 eV (0.61 on average) were 25% off, and 100% had the right sign. So rev-vdW-DF2 missed our pass mark (0.2 eV and 25%, with differences under 50% off and 85% right in sign). Trends between faces are barely tested. No measured case had a halogen, a precursor or a large ligand, or was on Mo or a compound.", "A random 75 early fragments were searched again, about three times as hard and from another seed. In rev-vdW-DF2 that found a state over 0.1 eV lower (3% of a mean formation energy) in 6 of them, by at most 0.8 eV. The larger ones among them had had about 50 to 65 starts on PET-MAD, where later ones have 112."], "first_starts_that_became_something_else_on_PET-MAD": {"SiCl2SiCl3* + Cl*": 35}, "adsorption_energy_eV": {"reaction": "Si2Cl6(g) → Si2Cl6*", "rev-vdW-DF2": -2.11, "r²SCAN+rVV10": -1.96, "optB88-vdW": -2.11, "RPBE": -0.07, "range": "2.04 eV, 131% of their mean size (0.15 eV without RPBE)", "signs": "agree"}, "formation_energy_eV": {"reaction": "6 HCl(g) + 2 SiH4(g) → Si2Cl6* + 7 H2(g)", "rev-vdW-DF2": -6.85, "r²SCAN+rVV10": -6.88, "optB88-vdW": -7.02, "RPBE": -4.08, "range": "2.94 eV, 47% of their mean size (0.17 eV without RPBE)", "signs": "agree"}, "desorption": {"about": "Whole, by detailed balance with an ideal gas, assuming that every collision sticks with no barrier, on 15 sites a nm². It may react sooner. The adsorbate's atoms vibrate harmonically on a rigid slab, with imaginary modes and those under 50 cm⁻¹ raised to that, which understates the entropy of what is loosely bound.", "°C": [200, 300, 400], "rev-vdW-DF2_zero_point_change_on_adsorbing_eV": -0.01, "free_energy_of_adsorption_at_10_Pa_eV": {"rev-vdW-DF2": [-0.75, -0.48, -0.21], "r²SCAN+rVV10": [-0.6, -0.33, -0.06], "optB88-vdW": [-0.75, -0.48, -0.21]}, "log10_rate_constant_per_s": {"rev-vdW-DF2": [-4.3, -0.5, 2.0], "r²SCAN+rVV10": [-2.7, 0.7, 3.1], "optB88-vdW": [-4.3, -0.6, 2.0], "range": [1.6, 1.3, 1.1]}, "unbound_at_this_structure_or_too_weakly_bound_for_a_rate_in": ["RPBE"]}, "in_rev-vdW-DF2": {"bonded": "Cl to 1 Mo (×3); Si to 1 Mo and 1 Si", "bonds_to_the_slab_Å": {"Cl1–Mo(s)": [2.62], "Si2–Mo(s)": [2.58], "Si2–Si(s)": [2.91], "Cl4–Mo(s)": [2.58], "Cl7–Mo(s)": [2.65]}, "own_bonds_Å": {"Cl1–Si2": 2.42, "Si2–Cl3": 2.1, "Si2–Cl4": 2.44, "Si2–Si5": 2.4, "Si5–Cl6": 2.07, "Si5–Cl7": 2.16, "Si5–Cl8": 2.05}, "bader_charge_e": -0.97, "bader_charges_e": {"Cl1": -0.6, "Si2": 1.25, "Cl3": -0.71, "Cl4": -0.62, "Si5": 1.86, "Cl6": -0.72, "Cl7": -0.71, "Cl8": -0.71}, "work_function_eV": {"clean": 4.45, "with_it": 5.01}, "d_band_centre_of_the_bonded_atoms_when_clean_eV": -0.11, "largest_move_of_a_slab_atom_Å": 0.21, "wavenumbers_cm-1": "28 42 55 57 77 82 92 110 121 137 144 161 172 179 187 198 215 232 250 330 442 478 528 555", "poses_and_their_eV_above_it_on_the_structures_mesh": [["Cl to 1 Mo (×3); Si to 1 Mo and 1 Si", 0.0], ["Cl to 1 Mo (×3); Si to 1 Si", 0.0], ["Cl to 1 Mo (×3); Si to 1 Si", 0.02], ["Cl to 1 Mo (×3); Si to 1 Mo", 0.13]], "structure_Å": "Cl1 0.00 0.00 2.40; Si2 -2.26 -0.86 2.36; Cl3 -2.83 0.54 3.82; Cl4 -4.54 -1.74 2.37; Si5 -1.51 -2.85 3.46; Cl6 0.53 -3.22 3.41; Cl7 -2.29 -4.65 2.56; Cl8 -2.14 -3.01 5.40; Mo(s) -1.19 -0.29 0.08; Si(s) -2.83 -2.25 -0.12; Mo(s) -5.35 -1.70 -0.07; Mo(s) -1.99 -4.68 -0.07"}, "run_times": ["a search for a fragment's poses with the learned potential PET-MAD (92 atoms): 1,335 s on 16 vCPUs (AMD EPYC).", "relaxations with a learned potential, and not DFT (92 atoms): 19 s on one shared H100.", "rev-vdW-DF2 relaxation of a slab, 6 runs (84 to 92 atoms): 23 to 173 s each on 16 vCPUs (AMD EPYC, Intel Xeon).", "rev-vdW-DF2 single point on a slab, with a search for lower electronic states, 4 runs (84 to 92 atoms): 23 to 494 s each on 16 vCPUs (AMD EPYC, Intel Xeon).", "r²SCAN+rVV10 single point on a slab, with a search for lower electronic states, 2 runs (84 to 92 atoms): 89 to 158 s each on 16 vCPUs (AMD EPYC, Intel Xeon).", "optB88-vdW single point on a slab, with a search for lower electronic states, 2 runs (84 to 92 atoms): 34 to 41 s each on 16 vCPUs (AMD EPYC).", "RPBE single point on a slab, with a search for lower electronic states, 2 runs (84 to 92 atoms): 37 to 42 s each on 16 vCPUs (AMD EPYC, Intel Xeon).", "rev-vdW-DF2 force constants of an adsorbate by finite differences in the DFT code, 2 runs (92 atoms): 441 to 1,114 s each on 16 vCPUs (Intel Xeon)."]}